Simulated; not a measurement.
{"formula": "Rh2HfSn", "space_group": "I4/mmm", "property": "Mössbauer parameters", "of": {"nucleus": "119Sn"}, "method": {"name": "r²SCAN", "program": "dft", "known_error": "In our tests its isomer shifts missed 27 measured ones by 0.12 mm/s on average, and its splittings were typically a quarter off, and too large for tin(II)."}, "notes": ["The parameters are for atoms at rest. Velocities are for the γ ray of 23.87 keV. The splitting has the sign of eQVzz, for the excited level's tabulated quadrupole moment Q of −132 mb (Stone, IAEA, INDC(NDS)-0833, 2021).", "The isomer shift is against CaSnO₃ or SnO₂, from the density at the nucleus by a straight line that is fitted to the measured shifts of 27 sites. How well it ranks similar crystals hasn't been tested.", "Spin–orbit coupling is left out, which can move the gradients at and beside Hf and Sn. In our tests it moved some heavy elements' by next to nothing, and Bi's in Bi₂Se₃ by over half."], "structure": {"cell": {"a": 4.247, "c": 7.399}, "sites": [["Rh", "4d", 0, 0.5, 0.25], ["Hf", "2a", 0, 0, 0], ["Sn", "2b", 0, 0, 0.5]], "relaxed_in": "r²SCAN", "starting_structure": "a calculated one from the Open Quantum Materials Database"}, "values": {"sites": {"Sn": {"isomer_shift_mm_per_s": 1.34, "quadrupole_splitting_mm_per_s": -0.26, "Vzz_1e21_V_per_m2": 3.13, "asymmetry": 0, "Vzz_axis": "along c"}}}, "ground_state": {"method": "r²SCAN", "program": "dft", "energy_above_hull_meV_per_atom": 3, "magnetic_order": "none"}, "notes_on_the_results": {"notes": ["By Löwdin's projections, Sn's valence shell holds 1.25 s and 2.94 p electrons, of which the p orbital along the axis of Vzz holds 0.97 electrons, and the two across it 0.99 each on average. These counts move charge from anions to cations, so they compare only between sites with like neighbours, and to about 0.03 electron. In our tests an imbalance of under 0.2 electron followed the gradient poorly. In a few test crystals an s electron was worth about +3.6 mm/s of shift, and a p electron −0.4."]}, "run_times": {"this_property": ["r²SCAN single point with electric field gradients (4 atoms, 16,000 k-points): 20 s on 16 vCPUs (AMD EPYC).", "r²SCAN single point with electric field gradients (4 atoms, 19×19×19 k-mesh): 37 s on 4 vCPUs (AMD EPYC).", "r²SCAN single point (4 atoms, 3,456 k-points): 26 s on 4 vCPUs (AMD EPYC).", "Together these used 9.5 vCPU-minutes."]}}